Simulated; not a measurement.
{"formula": "Cs2Li2VTe4", "space_group": "C222", "property": "band gap", "method": {"name": "HSE06, without phonons or spin–orbit coupling", "program": "dft", "known_error": "In our tests on 44 magnetic insulators of 3d metals, HSE06 missed the measured gap, mostly an edge of absorption, by 0.7 eV on average, and was usually too wide."}, "notes": ["The least direct gap is taken within one spin.", "Spin–orbit coupling, which is left out, may narrow this gap.", "In our tests on 257 tellurides, it took 0.2 eV off the gap in the median, and up to 0.6.", "HSE06 can open a false gap in a magnetic chalcogenide, pnictide or intermetallic compound of V, Cr, Fe, Co or Ni that is really a metal, or make a real gap far too wide: in one of our tests three times the measured one.", "HSE06 with spin–orbit coupling isn't set up here for magnets.", "Coordinates of k are in the reciprocal axes of the conventional cell.", "The remaining notes are on the crystal's structure and ground state.", "r²SCAN+rVV10 can give a metal moments that are too large, or that the real one lacks, and can choose the wrong order."], "caution": "The crystal's structure or ground state is in some doubt; see the notes after the results.", "values": {"band_gap_eV": 0.89, "gap_type": "indirect", "valence_top_at": "zone-boundary point k = (0, 0, 0.5)", "conduction_bottom_at": "Γ", "least_direct_gap_eV": 1.21, "least_direct_gap_at": "zone-boundary point k = (0, 0, 0.5)", "band_gap_with_spin_orbit_eV": null}, "structure": {"cell": {"a": 6.617, "b": 14.596, "c": 6.586}, "sites": [["Cs", "4k", 0.25, 0.25, 0.2676], ["Li", "2a", 0, 0, 0], ["Li", "2c", 0.5, 0, 0.5], ["V", "2b", 0, 0.5, 0], ["Te", "8l", 0.2279, 0.4003, 0.7743]], "relaxed_in": "r²SCAN+rVV10", "starting_structure": "a calculated one, made by putting other elements into a structure from the Materials Project or the Crystallography Open Database and relaxing it with the learned potential PET-OMat"}, "ground_state": {"method": "r²SCAN+rVV10", "program": "dft", "energy_above_hull_meV_per_atom": 8, "band_gap_eV": 0.0, "band_gap_with_spin_orbit_eV": 0.0, "magnetic_order": "ferromagnetic", "kind_of_order_is_decided_in_this_method": false}, "notes_on_the_results": {"notes": ["Both edges belong to the majority spin.", "The structure was relaxed as a metal's, since r²SCAN+rVV10 leaves it no gap.", "The remaining notes are on the crystal's structure and ground state.", "The magnetic order is undecided, since the lowest states are too close to rank with confidence."]}, "run_times": {"this_property": ["HSE06 single point with band energies (9 atoms, 48 k-points, bands at 3 k-points, spin-polarised): 31 s on 16 vCPUs (AMD EPYC).", "PBEsol+U single point, 2 runs (9 atoms, 15 k-points, spin-polarised): 13 to 15 s each on 4 vCPUs (Intel Xeon).", "PBEsol+U search for the lowest filling of the orbitals (9 atoms, 15 k-points, spin-polarised, light settings): 2.0 min on 4 vCPUs (Intel Xeon).", "HSE06 single point (9 atoms, 48 k-points, spin-polarised): 31 s on 16 vCPUs (AMD EPYC).", "Together these used 26 vCPU-minutes."]}}